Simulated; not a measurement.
{"what": "the O 1s, Hf 4f and Ta 4f XPS lines at a defect", "defect": "O in place of N", "place": "0.9 Å from the electrode's outer plane at interface 1", "stack": "amorphous HfO₂ between TaN(001) electrodes with 4.8 more O per nm²", "series": ["XPS lines: The electrode's outermost N site at interface 1, in a stack of amorphous HfO₂ between TaN(001) electrodes with 4.8 more O per nm², by what takes it"], "model": "The clean cell has 313 atoms and an area of 126 Å², with sides of 11.2 and 11.2 Å. It repeats the electrode and the oxide with no vacuum, so it's a shorted capacitor with two interfaces, whose outer planes of metal are 19.8 Å apart. The electrode is 5 atomic planes of stoichiometric rock-salt TaN(001). It has r²SCAN's lattice. The oxide has 6 O atoms beyond its formula for each interface. So thin a glass lies partly in layers along the electrodes. The learned potential PET-MAD melted the oxide and cooled it over 19 ps to its bulk's density, with springs that kept the electrode whole and the layers from mixing. r²SCAN took the lowest of 3 such stacks, tried 14 local disturbances on it (none of the last round lowered it by over 0.06 eV), and relaxed its atoms and period. It is one model, and a real interface has many structures. A barrier comes from a straight line through the oxide's inner potentials, extended towards the metal, though in a glass they can bend. ", "method": "XPS binding energies by ΔSCF in VASP 6.6.1, with plane waves to 420 eV and PAW potentials, in the meta-GGA r²SCAN, the meta-GGA LAK and the GGA PBEsol, each self-consistent. A binding energy is the total energy with one core electron taken from one atom, less the ground state's, with the atoms held. The valence electrons relax about the hole. The hole is spherical and has no spin, and the other core electrons are frozen, so there are no multiplets, spin–orbit splittings, satellites or widths. The structures were relaxed beforehand in our DFT code's r²SCAN. The runs have the one k-point (¼, ¼, 0), 0.2 eV of Gaussian smearing and no spin. The electron goes to the Fermi level, so the cell stays neutral. The hole's periodic images are removed by this study's own model of a Gaussian charge between grounded plates, with the oxide's calculated optical permittivity. The metal's electrons screen the hole, partly on its own atom, whose gain is counted in the bands within about 1 eV of the Fermi level. Holes are made only in the metal and within about 5.5 Å of it, since in so small a cell a further one and its images can pull the oxide's conduction band down to the Fermi level. The defect has the lowest form that a search found near its site, from starts that were built by rule or proposed by learned potentials. It's named as it was built, and its bonds show what it became. Only a few of the added and near atoms have a hole. Most near ones were picked for a bond to an added atom or for the largest change of their potential in our DFT code, so they aren't typical. The Fermi level sets its charge. Its own images are removed by that model too, with the static permittivity and a charge that is fitted to the far atoms' levels. The PAW files are Hf_sv_GW, N, O and Ta_sv_GW. Where mixing didn't settle, a run went on by direct minimisation, and any error from FEXCP is that first try's.", "known_errors": "Against measurements, this study's HSE06 values (r²SCAN's at metals) were off on average by 0.32 eV (28.4%) in 55 shifts of atoms at interfaces or defects (with the right sign in 50 of the 51 of 0.3 eV or more), 0.33 eV (12.1%) in 16 shifts between layers (with the right sign in 16 of the 16 of 0.3 eV or more) and 0.42 eV (42% of a typical shift of 1 eV) in 38 lines counted from another element's or from a metal's Fermi level. Our marks are 25% with nine right signs in ten for each of the first two groups, and 0.5 eV for the third. By those, the first misses. Without GeO₂'s values, whose miss led us to change Ge's PAW file, the first group was 0.29 eV (26.6%) off, and the first misses. 49 more measured values have no calculated one. A measured peak's assignment to a bonding is itself often inferred, and some were measured on another shell, as Ga's and Ge's 3d. Of the shifts in the first two groups, O's 12 were 0.50 eV (32.1%) off. As a test of the frozen core, HSE06's shifts between gas molecules were set against all-electron ΔSCF in PySCF: O 1s was, on average over 15 shifts, 0.02 eV (1%) off; Hf 4f was, on average over 3 shifts, 0.29 eV (21%) too large; Ta 4f was, in one shift, 0.02 eV (1%) too small. The oxide's binding energies include this model's interface dipole, and are probably too high: against 18 measurements, such stacks' barriers for electrons in our DFT code's HSE06 were 0.8 eV off on average (25%) with oxidised interfaces and 1.3 eV (42%) with stoichiometric ones, mostly too low. In r²SCAN, in two stacks on Ru, a 4 × 4 mesh of k-points lowered the metal's line by 0.12 to 0.13 eV, which can be most of a metal atom's shift, and six of the oxide's by up to 0.06 eV (6% of a shift of 1 eV). In four stacks, twice the area moved eight of the oxide's lines by −0.07 to +0.12 eV. It raised most those whose hole draws part of an electron into the oxide, as happens where the barrier is low. ", "notes": ["No value is given where the hole and its periodic images pull an empty level of the oxide down to the Fermi level, and so draw electrons from the metal, which sudden photoemission need not do. That is so in r²SCAN, LAK and PBEsol for Hf223 in the clean stack, Hf252 in the clean stack and Hf275 in the clean stack.", "A hole within 3.5 Å of the metal can take much of an electron from it. Its value is then that of this well-screened state, which lies up to about 1 eV under the poorly screened one, may hold only part of the line's intensity, and doesn't count in a mean line. That is so in r²SCAN, LAK and PBEsol for Hf292 in the clean stack and Hf292 with the defect."], "conventions": "A shift is positive where the binding energy is higher, and counts from a layer's mean line in the clean stack: O 1s and Hf 4f from that of the amorphous HfO₂ and Ta 4f from that of the electrode. A mean line is that of the layer's regular inner atoms, with their mean initial state and the mean screening of up to three of them. In the oxide they are those 3 to 5.5 Å from the metal, which screens them more than it would a thick film, and so unevenly that this zero is uncertain by a few tenths of an eV. A shift's initial-state part is that of the core's Kohn–Sham level in the ground state, and its final-state part is the rest, which comes from how the hole is screened. Each binding energy is calculated as a difference from the same line in a gas, and put on an absolute scale by the measured O 1s at 539.9 eV in H₂O (as given in Huang, J. Chem. Theory Comput., 20, 7990, 2024). A shift uses no measured value. Bader charges are our DFT code's, in r²SCAN, without the hole. Atoms keep their numbers in the clean stack. A depth counts from the plane that divides two layers, which an interface's own atoms can lie on either side of. Added atoms follow the last. A change is an atom's binding energy with the defect, less its own in the clean stack. Places in Å count from the defect's centre, with z across the layers.", "mean_lines_of_the_clean_stack": [{"line": "Ta 4f", "layer": "electrode", "inner_atoms": 13, "of_which_a_hole_counts_in_the_mean": 1, "shift_eV": "the zero", "Ta 4f binding energy from the Fermi level, less that of gaseous TaF₅ from the vacuum, eV": {"r²SCAN": -11.86, "LAK": -11.78, "PBEsol": -11.39}, "standard_deviation_of_their_initial_state_shifts_in_PBEsol_eV": 0.17}, {"line": "Hf 4f", "layer": "amorphous HfO₂", "inner_atoms": 18, "of_which_a_hole_counts_in_the_mean": 0, "shift_eV": "the zero", "standard_deviation_of_their_initial_state_shifts_in_PBEsol_eV": 0.24}, {"line": "O 1s", "layer": "amorphous HfO₂", "inner_atoms": 33, "of_which_a_hole_counts_in_the_mean": 3, "shift_eV": "the zero", "O 1s binding energy from the Fermi level, eV": {"r²SCAN": 531.04, "LAK": 531.08, "PBEsol": 531.12}, "standard_deviation_of_their_initial_state_shifts_in_PBEsol_eV": 0.27, "part of the line that is screening by the other layers, in the continuum model, eV": -0.31}], "the_same_atoms_in_the_clean_stack": [{"atom": "Hf292", "place": "2.6 Å into the amorphous HfO₂ from the electrode's outer plane at interface 1", "bonds_angstrom": {"O217": 2.015, "O162": 2.044, "O236": 2.073, "O304": 2.087, "N113": 2.291, "O159": 2.557}, "bader_charge": 2.69, "Hf 4f binding energy from the Fermi level, less that of gaseous HfF₄ from the vacuum, eV": {"r²SCAN": -8.19, "LAK": -8.04, "PBEsol": -8.18}, "its_gain_of_electrons_with_the_hole_in_r²SCAN": 0.45}, {"atom": "Ta95", "place": "2.0 Å into the electrode from the electrode's outer plane at interface 1", "bonds_angstrom": {"N90": 2.202, "N84": 2.242, "N83": 2.243, "N91": 2.254, "N61": 2.288, "N113": 2.307}, "bader_charge": 1.67, "Ta 4f shift, eV": {"r²SCAN": -0.04, "LAK": -0.05, "PBEsol": -0.02}, "parts_of_PBEsol's_shift_eV": {"initial_state": -0.06, "final_state": 0.04}, "Ta 4f binding energy from the Fermi level, less that of gaseous TaF₅ from the vacuum, eV": {"r²SCAN": -11.9, "LAK": -11.83, "PBEsol": -11.41}}, {"atom": "O307", "place": "2.0 Å into the amorphous HfO₂ from the electrode's outer plane at interface 1", "bonds_angstrom": {"Ta125": 1.972, "Hf189": 2.235, "Hf190": 2.401}, "bond_angles_degrees": [98, 120, 128], "bader_charge": -1.33, "O 1s shift, eV": {"r²SCAN": -0.74, "LAK": -0.75, "PBEsol": -0.69}, "parts_of_PBEsol's_shift_eV": {"initial_state": -0.14, "final_state": -0.55}, "O 1s binding energy from the Fermi level, eV": {"r²SCAN": 530.3, "LAK": 530.33, "PBEsol": 530.43}, "its_gain_of_electrons_with_the_hole_in_r²SCAN": -0.01}], "with_the_defect": [{"place": "0.9 Å outside the electrode's outer plane at interface 1", "new_bonds_angstrom": {"Ta117–O314": 2.64, "Ta118–O314": 2.28, "Ta124–O314": 2.24, "Ta125–O314": 2.16, "Hf292–O314": 2.07}, "broken_bonds_angstrom": {"O159–Hf292": 3.05}, "atoms_with_a_hole": [{"atom": "O314", "which": "added", "place": "0.9 Å outside the electrode's outer plane at interface 1", "bonds_angstrom": {"Hf292": 2.069, "Ta125": 2.156, "Ta124": 2.238, "Ta118": 2.276, "Ta117": 2.643}, "bader_charge": -1.33, "O 1s shift, eV": {"r²SCAN": 0.03, "LAK": -0.1, "PBEsol": 0.2}, "parts_of_PBEsol's_shift_eV": {"initial_state": 0.93, "final_state": -0.73}, "O 1s binding energy from the Fermi level, eV": {"r²SCAN": 531.07, "LAK": 530.98, "PBEsol": 531.32}}, {"atom": "Hf292", "which": "bonded to the added O", "place": "2.8 Å into the amorphous HfO₂ from the electrode's outer plane at interface 1", "bonds_angstrom": {"O162": 2.011, "O236": 2.021, "O304": 2.024, "O217": 2.031, "O314": 2.069}, "bader_charge": 2.7, "Hf 4f binding energy from the Fermi level, less that of gaseous HfF₄ from the vacuum, eV": {"r²SCAN": -8.41, "LAK": -8.27, "PBEsol": -8.4}, "its_gain_of_electrons_with_the_hole_in_r²SCAN": 0.39, "change_eV": {"r²SCAN": -0.23, "LAK": -0.22, "PBEsol": -0.22}, "parts_of_PBEsol's_change_eV": {"initial_state": -0.39, "final_state": 0.17}}, {"atom": "Ta95", "which": "3.0 Å from the defect's centre", "place": "2.1 Å into the electrode from the electrode's outer plane at interface 1", "bonds_angstrom": {"N90": 2.213, "N83": 2.244, "N61": 2.252, "N84": 2.253, "N91": 2.257, "Ta118": 2.873}, "bader_charge": 1.44, "Ta 4f shift, eV": {"r²SCAN": -0.28, "LAK": -0.27, "PBEsol": -0.28}, "parts_of_PBEsol's_shift_eV": {"initial_state": -0.33, "final_state": 0.05}, "Ta 4f binding energy from the Fermi level, less that of gaseous TaF₅ from the vacuum, eV": {"r²SCAN": -12.14, "LAK": -12.05, "PBEsol": -11.67}, "change_eV": {"r²SCAN": -0.24, "LAK": -0.22, "PBEsol": -0.26}, "parts_of_PBEsol's_change_eV": {"initial_state": -0.27, "final_state": 0.01}}, {"atom": "O307", "which": "2.6 Å from the defect's centre", "place": "1.9 Å into the amorphous HfO₂ from the electrode's outer plane at interface 1", "bonds_angstrom": {"Ta125": 1.992, "Hf189": 2.111, "Hf190": 2.336}, "bond_angles_degrees": [102, 124, 129], "bader_charge": -1.32, "O 1s shift, eV": {"r²SCAN": -0.9, "LAK": -0.92, "PBEsol": -0.82}, "parts_of_PBEsol's_shift_eV": {"initial_state": -0.43, "final_state": -0.39}, "O 1s binding energy from the Fermi level, eV": {"r²SCAN": 530.14, "LAK": 530.15, "PBEsol": 530.3}, "its_gain_of_electrons_with_the_hole_in_r²SCAN": -0.01, "change_eV": {"r²SCAN": -0.16, "LAK": -0.18, "PBEsol": -0.13}, "parts_of_PBEsol's_change_eV": {"initial_state": -0.29, "final_state": 0.16}}], "near_atoms_angstrom": {"O314": [0.0, 0.0, 0.0], "Hf292": [0.56, 0.52, 1.92], "Ta125": [-1.93, -0.41, -0.88], "Ta124": [0.51, -1.97, -0.94], "Ta118": [-0.15, 2.08, -0.91], "O159": [0.37, -2.37, 0.96], "O217": [2.36, 0.27, 1.03], "O307": [-2.25, -0.85, 1.04], "O304": [-0.07, 2.32, 1.25], "Ta117": [2.42, 0.51, -0.94], "N114": [-2.23, 1.71, -0.74], "Ta95": [0.2, 0.1, -2.96], "O162": [-0.45, -0.75, 3.12], "N121": [-1.66, -2.59, -1.04], "N112": [2.85, -1.54, -1.06], "N107": [2.06, 2.62, -0.8], "Hf190": [-1.34, -2.56, 2.34]}, "PBEsol's initial-state changes of the near atoms' lines, with no hole, eV": {"Hf292 4f": -0.39, "Ta125 4f": -0.1, "Ta124 4f": 0.04, "Ta118 4f": -0.04, "O159 1s": -0.28, "O217 1s": 0.0, "O307 1s": -0.29, "O304 1s": 0.02, "Ta117 4f": -0.08, "N114 1s": 0.01, "Ta95 4f": -0.27, "O162 1s": 0.11, "N121 1s": -0.11, "N112 1s": 0.02, "N107 1s": 0.03, "Hf190 4f": -0.04}}], "agreement_of_the_functionals_on_the_changes": {"margin": 0.1, "all methods": {"on_each_atom's_sign": {"agree": 3, "disagree": 0}, "on_each_pair's_order": {"agree": 0, "disagree": 0, "too_close_to_tell": 3}}, "LAK against r²SCAN": {"on_each_atom's_sign": {"agree": 3, "disagree": 0}, "on_each_pair's_order": {"agree": 0, "disagree": 0, "too_close_to_tell": 3}, "mean_difference": 0.00333, "mean_absolute_difference_as_percent_of_the_mean_size": 7.9, "mean_absolute_difference_in_changes_between_atoms_as_percent_of_their_mean_size": null}, "PBEsol against r²SCAN": {"on_each_atom's_sign": {"agree": 3, "disagree": 0}, "on_each_pair's_order": {"agree": 0, "disagree": 0, "too_close_to_tell": 3}, "mean_difference": 0.00667, "mean_absolute_difference_as_percent_of_the_mean_size": 9.5, "mean_absolute_difference_in_changes_between_atoms_as_percent_of_their_mean_size": null}}, "median minutes for one hole on 32 CPUs, with each functional starting from the last one's orbitals": {"PBEsol": 13.2, "r²SCAN": 12.1, "LAK": 13.9}, "run_times": ["single points of the ground state in VASP, in PBEsol, then r²SCAN, then LAK, 2 runs (313 atoms): 2,441 to 3,799 s each on 32 vCPUs (AMD EPYC, Intel Xeon).", "single points with a core hole in VASP, in PBEsol, then r²SCAN, then LAK, 14 runs (313 atoms): 1,181 to 7,092 s each on 32 vCPUs (AMD EPYC, Intel Xeon)."]}